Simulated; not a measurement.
{"formula": "AgMn3I8", "space_group": "C2/m", "property": "relaxed structure and formation energy", "method": {"name": "r²SCAN+U+rVV10 (U = 1.7 eV on Mn)", "program": "our DFT code", "known_error": "On oxides and halides with a U in our tests, it missed measured formation enthalpies by 0.03 eV per atom and volumes by 2% on average. Its competing phases and elements may have used any of our builds. Put on one zero, their energies agreed within 0.13 meV per atom in nine of ten, but about one magnetic run in fifty ended in another state."}, "notes": ["A learned potential took the relaxation's first steps, and DFT finished it. No distortion of lower symmetry was looked for, except any that an order of spins or orbitals brings, so the crystal may be unstable against one.", "The values with spin–orbit coupling rest on a further run, with no atom moved and the spins started along c. All the others leave it out. In our tests on six compounds, our DFT code and VASP differed by 0.01 eV per atom on average in the coupling's effect on the formation energy.", "The hull is built from a list of measured and predicted phases of these elements, in the same method. Most of those were relaxed by a learned potential and then loosely by DFT, which in a few left the potential's cell as it was.", "The energies of the metals with a U, and of O₂, F₂ and Cl₂, each have a shift that is fitted to measured formation enthalpies.", "The states at the Fermi level are averaged over about 0.1 eV.", "A label such as Mn1 counts that element's sites, in the structure's order.", "The formation energy is relative to fcc Ag, Mn's fitted energy and solid I₂.", "Our list of phases has no other structure of this formula, so none was compared.", "r²SCAN+U+rVV10 can choose the wrong magnetic order, or give one to a crystal that really has none."], "caution": "Some of these results are doubtful; see the notes after them.", "values": {"formation_energy_eV_per_atom": -0.662, "energy_above_hull_meV_per_atom": 19, "band_gap_eV": 0.0, "states_at_fermi_level_per_eV_per_atom": 0.36, "unenhanced_sommerfeld_coefficient_mJ_per_K2_per_mol_of_atoms": 0.86, "density_g_per_cm3": 5.31, "volume_Å3_per_atom": 33.57, "magnetic_order": "ferromagnetic", "kind_of_order_is_decided_in_this_method": false, "net_moment_μB_per_formula_unit": 14.01, "formation_energy_with_spin_orbit_eV_per_atom": -0.651, "band_gap_with_spin_orbit_eV": 0.0, "states_at_fermi_level_with_spin_orbit_per_eV_per_atom": 0.53, "dimensions_of_bonding": 2, "is_polar": false, "nearest_neighbours_Å": {"Mn–I": 2.9, "Ag–I": 2.93}, "neighbours": {"Ag": "6 I (2 at 2.93 and 4 at 2.96 Å) [AgI₆ octahedron]", "Mn1": "6 I (4 at 2.90 and 2 at 2.92 Å) [MnI₆ octahedron]", "Mn2": "6 I (4 at 2.90 and 2 at 2.92 Å) [MnI₆ octahedron]", "I1": "2 Mn at 2.90 Å and 1 Ag at 2.93 Å", "I2": "3 Mn at 2.92 Å", "I3": "2 Mn at 2.90 Å and 1 Ag at 2.96 Å"}, "lowest_mixture_of_other_formulas": [{"formula": "MnI2", "space_group": "P-3m1", "share_of_atoms": 0.75, "formation_energy_eV_per_atom": -0.848, "structure_is_from": "the Materials Project"}, {"formula": "AgI", "space_group": "P6_3mc", "share_of_atoms": 0.167, "formation_energy_eV_per_atom": -0.269, "structure_is_from": "the Materials Project"}, {"formula": "I2", "share_of_atoms": 0.083}], "energy_above_that_mixture_meV_per_atom": 19}, "structure": {"cell": {"a": 14.311, "b": 8.279, "c": 8.319, "beta": 125.17}, "sites": [["Ag", "2a", 0, 0, 0], ["Mn", "2b", 0, 0.5, 0], ["Mn", "4e", 0.25, 0.25, 0], ["I", "4i", 0.2508, 0, 0.2456], ["I", "4i", 0.2504, 0, 0.7526], ["I", "8j", 0.0025, 0.2549, 0.7534]], "relaxed_in": "r²SCAN+U+rVV10 (U = 1.7 eV on Mn)", "before_relaxation": {"source": "a calculated one from the Alexandria database", "space_group": "C2/m", "cell": {"a": 14.536, "b": 8.239, "c": 8.757, "beta": 121.92}, "sites": [["Ag", "2a", 0, 0, 0], ["Mn", "2b", 0, 0.5, 0], ["Mn", "4e", 0.25, 0.25, 0], ["I", "4i", 0.2471, 0, 0.222], ["I", "4i", 0.2596, 0, 0.7727], ["I", "8j", 0.0149, 0.2603, 0.7794]]}}, "notes_on_the_results": {"notes": ["The crystal's structure is within 0.1 Å of space group R-3m.", "Through its 6 I, Ag shares edges with 6 Mn. Through its 6 I, each Mn shares edges with 2 Ag and 4 Mn.", "The strongest bonds, judged by their lengths, form layers, and the shortest contact between those is I–I at 4.17 Å.", "The magnetic order is undecided, since the lowest states are too close to rank with confidence.", "Occupations of the d shells' natural orbitals, out of 1 for each spin, with U = 1.7 eV on Mn: Mn1, majority 1.00 × 4, 0.99 and minority 0.11 × 2, 0.02 × 3; Mn2, majority 1.00 × 4, 0.99 and minority 0.11 × 2, 0.02 × 3.", "The electrons with a U may settle in several states, and this is the lowest that a search found in this cell.", "Its Fermi level lies about 0.3 eV below a gap of about 2.5 eV, with 1 hole between them for every 12 atoms.", "Spin–orbit coupling's change in the states at the Fermi level is so large that it may come from a sharp peak in the density of states, and is then unreliable.", "The crystal comes out as a metal with its U, which suits insulators: a U favours moments, and an order of charges or orbitals that would open a gap can be missed."]}, "run_times": {"relaxation_and_ground_state": ["The learned potential PET-OMat, first guess at the structure, which DFT may not use (12 atoms): 9 s on 4 vCPUs (AMD EPYC).", "Our DFT code, r²SCAN+U+rVV10 single point, 4 runs (12 atoms, spin-polarised): from 13 s (16 k-points, light settings) to 36 s (3×3×3 k-mesh) on 4 vCPUs (Intel Xeon), summing to 99 s.", "Our DFT code, r²SCAN+U+rVV10 single point, 25 runs (spin-polarised): from 11 s (12 atoms, 48 k-points, light settings) to 42 s (24 atoms, 24 k-points, light settings) on 16 vCPUs, summing to 9.3 min.", "Our DFT code, r²SCAN+U+rVV10 search for the lowest filling of the orbitals, 3 runs (spin-polarised, light settings): from 25 s (12 atoms, 9 k-points) to 3.0 min (24 atoms, 3 k-points) on 4 vCPUs (Intel Xeon), summing to 5.0 min.", "Our DFT code, r²SCAN+U+rVV10 relaxation, 8 runs (spin-polarised): from 53 s (12 atoms, 105 k-points, 6 steps) to 5.4 min (24 atoms, 64 k-points, 10 steps) on 16 vCPUs (Intel Xeon), summing to 18 min.", "Our DFT code, r²SCAN+U+rVV10 single point (24 atoms, 24 k-points, spin-polarised, light settings): 70 s on 16 vCPUs (Intel Xeon).", "Our DFT code, r²SCAN+U+rVV10 single point with band energies, 2 runs (12 atoms, 6×6×6 k-mesh, spin-polarised): 48 s (bands at 12 k-points) and 82 s (bands at 150 k-points) on 16 vCPUs (Intel Xeon).", "Our DFT code, r²SCAN+U+rVV10 single point with density of states (12 atoms, 48 k-points, 384-point k-mesh for the density of states, spin-polarised): 27 s on 16 vCPUs (Intel Xeon).", "Our DFT code, r²SCAN+U+rVV10+SOC single point with density of states (12 atoms, 48 k-points, 384-point k-mesh for the density of states): 2.8 min on 16 vCPUs (Intel Xeon).", "Together these used 9.6 vCPU-hours."]}}